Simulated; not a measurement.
{"series": "Ions by the loss of CO from MH(CO)3, in the gas", "what_changes": "the central atom, M", "about": "These values are gathered from the members' own records, and the series may have further members that aren't given here. A pair of members is compared in the methods that have both. The methods disagree on it if two put it in opposite orders, each by more than any stated margin, and it's otherwise too close to tell if one is within that margin. Signs are counted likewise. A percentage is null where the mean size is within the margin. Agreement between methods doesn't show that they're right.", "quantities": [{"quantity": "the threshold at 0 K of dissociative ionisation, in eV", "methods_and_checks": ["A threshold is the least energy that an electron has to bring for the parts at rest, with no barrier or resonance calculated, and a negative one means that the step gives out energy. Single points in PySCF, in a triple-zeta basis with diffuse functions (quadruple zeta for CCSD(T)), on ωB97X-D3(BJ) structures, with a shared spin–orbit shift and, unless the value is vertical, zero-point energy. A member may never have been made. Each ion has the lowest form that any start reached. Other isomers weren't searched for, and may lie lower. The check that follows covers only the members that are marked as within it. On 16 measured thresholds of dissociative ionisation (of halomethanes, three hydrides and three carbonyls), ωB97M-V is off by a mean of 0.25 eV (2.1%), which passes the limit of 3% that was set beforehand, as do its trends."], "members": [{"member": "e⁻ + MoH(CO)3 → MoH(CO)2⁺ + CO + 2 e⁻", "note": "The quintet of MoH(CO)2⁺ lies too close to its triplet to be sure of its spin.", "ωB97M-V": 8.65, "PBE0-D3(BJ)": 9.16, "r²SCAN-D4": 9.38, "B2GP-PLYP-D3(BJ)": 9.18, "CCSD(T)": 8.91}, {"member": "e⁻ + MnH(CO)3 → MnH(CO)2⁺ + CO + 2 e⁻", "note": "The methods disagree on the spin of MnH(CO)3: the singlet is lower in B2GP-PLYP-D3(BJ), by up to 0.39 eV. The relaxed MnH(CO)3 is taken as the triplet in every method. CCSD(T) is unsure, since its triples move it by 1.23 eV for this value. Its own record has more doubts.", "ωB97M-V": 7.37, "PBE0-D3(BJ)": 7.97, "r²SCAN-D4": 8.86, "B2GP-PLYP-D3(BJ)": 7.69, "CCSD(T)": 7.5}, {"member": "e⁻ + FeH(CO)3 → FeH(CO)2⁺ + CO + 2 e⁻", "note": "ωB97M-V is 0.50 eV from CCSD(T) for this value, so the main value is unsure. CCSD(T) is unsure, since its triples move it by 0.91 eV for this value. Its own record has more doubts.", "ωB97M-V": 8.63, "PBE0-D3(BJ)": 9.08, "r²SCAN-D4": 9.79, "B2GP-PLYP-D3(BJ)": 9.66, "CCSD(T)": 9.12}, {"member": "e⁻ + RuH(CO)3 → RuH(CO)2⁺ + CO + 2 e⁻", "ωB97M-V": 8.84, "PBE0-D3(BJ)": 9.16, "r²SCAN-D4": 9.28, "B2GP-PLYP-D3(BJ)": 9.11, "CCSD(T)": 8.89}, {"member": "e⁻ + CoH(CO)3 → CoH(CO)2⁺ + CO + 2 e⁻", "note": "ωB97M-V is 0.76 eV from CCSD(T) for this value, so the main value is unsure. CCSD(T) is unsure, since its triples move it by 1.10 eV for this value. Its own record has more doubts.", "ωB97M-V": 8.54, "PBE0-D3(BJ)": 9.03, "r²SCAN-D4": 9.7, "B2GP-PLYP-D3(BJ)": 10.19, "CCSD(T)": 9.3}, {"member": "e⁻ + RhH(CO)3 → RhH(CO)2⁺ + CO + 2 e⁻", "ωB97M-V": 9.26, "PBE0-D3(BJ)": 9.65, "r²SCAN-D4": 9.94, "B2GP-PLYP-D3(BJ)": 9.83, "CCSD(T)": 9.54}, {"member": "e⁻ + IrH(CO)3 → IrH(CO)2⁺ + CO + 2 e⁻", "ωB97M-V": 9.86, "PBE0-D3(BJ)": 10.3, "r²SCAN-D4": 10.51, "B2GP-PLYP-D3(BJ)": 10.38, "CCSD(T)": 10.07}], "agreement": {"margin": 0.05, "all methods": {"on_each_member's_sign": {"agree": 7, "disagree": 0}, "on_each_pair's_order": {"agree": 14, "disagree": 7}}, "PBE0-D3(BJ) against ωB97M-V": {"on_each_member's_sign": {"agree": 7, "disagree": 0}, "on_each_pair's_order": {"agree": 18, "disagree": 0, "too_close_to_tell": 3}, "mean_difference": 0.457, "mean_absolute_difference_as_percent_of_the_mean_size": 5.2, "mean_absolute_difference_in_changes_between_members_as_percent_of_their_mean_size": 12.4}, "r²SCAN-D4 against ωB97M-V": {"on_each_member's_sign": {"agree": 7, "disagree": 0}, "on_each_pair's_order": {"agree": 16, "disagree": 4, "too_close_to_tell": 1}, "mean_difference": 0.901, "mean_absolute_difference_as_percent_of_the_mean_size": 10.3, "mean_absolute_difference_in_changes_between_members_as_percent_of_their_mean_size": 51.0}, "B2GP-PLYP-D3(BJ) against ωB97M-V": {"on_each_member's_sign": {"agree": 7, "disagree": 0}, "on_each_pair's_order": {"agree": 14, "disagree": 6, "too_close_to_tell": 1}, "mean_difference": 0.699, "mean_absolute_difference_as_percent_of_the_mean_size": 8.0, "mean_absolute_difference_in_changes_between_members_as_percent_of_their_mean_size": 61.5}, "CCSD(T) against ωB97M-V": {"on_each_member's_sign": {"agree": 7, "disagree": 0}, "on_each_pair's_order": {"agree": 15, "disagree": 4, "too_close_to_tell": 2}, "mean_difference": 0.311, "mean_absolute_difference_as_percent_of_the_mean_size": 3.6, "mean_absolute_difference_in_changes_between_members_as_percent_of_their_mean_size": 32.0}}}, {"quantity": "the threshold at 0 K of dissociative attachment, with the electron on what remains, in eV", "methods_and_checks": ["A threshold is the least energy that an electron has to bring for the parts at rest, with no barrier or resonance calculated, and a negative one means that the step gives out energy. Single points in PySCF, in a triple-zeta basis with diffuse functions (quadruple zeta for CCSD(T)), on ωB97X-D3(BJ) structures, with a shared spin–orbit shift and, unless the value is vertical, zero-point energy. A member may never have been made. Each ion has the lowest form that any start reached. Other isomers weren't searched for, and may lie lower. Thresholds of attachment aren't checked against measurements."], "members": [{"member": "e⁻ + MoH(CO)3 → MoH(CO)2⁻ + CO", "note": "The methods disagree on the spin of MoH(CO)2⁻: the singlet is lower in B2GP-PLYP-D3(BJ), by up to 0.16 eV. The relaxed MoH(CO)2⁻ is taken as the triplet in every method.", "ωB97M-V": -0.15, "PBE0-D3(BJ)": 0.04, "r²SCAN-D4": 0.11, "B2GP-PLYP-D3(BJ)": -0.11, "CCSD(T)": -0.31}, {"member": "e⁻ + MnH(CO)3 → MnH(CO)2⁻ + CO", "note": "The methods disagree on the spin of MnH(CO)3: the singlet is lower in B2GP-PLYP-D3(BJ), by up to 0.39 eV. The relaxed MnH(CO)3 is taken as the triplet in every method. In the reference determinant of CCSD(T), MnH(CO)3 is a mixture of spins (⟨S²⟩ is 2.23, against 2.00 for a pure triplet), which makes CCSD(T) and B2GP-PLYP-D3(BJ) less sure. Its own record has more doubts.", "ωB97M-V": -0.49, "PBE0-D3(BJ)": -0.36, "r²SCAN-D4": -0.12, "B2GP-PLYP-D3(BJ)": 0.14, "CCSD(T)": -0.34}, {"member": "e⁻ + FeH(CO)3 → FeH(CO)2⁻ + CO", "note": "The double hybrid lies 0.83 eV outside the other functionals' range for this value. Either side may be wrong, as where one determinant describes a species badly. In ωB97M-V, FeH(CO)2⁻ is a mixture of spins (⟨S²⟩ is 2.54, against 2.00 for a pure triplet), and no energy is corrected for that.", "ωB97M-V": -0.18, "PBE0-D3(BJ)": -0.08, "r²SCAN-D4": 0.05, "B2GP-PLYP-D3(BJ)": 0.89, "CCSD(T)": -0.01}, {"member": "e⁻ + RuH(CO)3 → RuH(CO)2⁻ + CO", "note": "ωB97M-V is 0.40 eV from CCSD(T) for this value, so the main value is unsure.", "ωB97M-V": -0.02, "PBE0-D3(BJ)": 0.05, "r²SCAN-D4": -0.02, "B2GP-PLYP-D3(BJ)": -0.5, "CCSD(T)": -0.42}, {"member": "e⁻ + CoH(CO)3 → CoH(CO)2⁻ + CO", "note": "ωB97M-V is 0.47 eV from CCSD(T) for this value, so the main value is unsure. The double hybrid lies 1.89 eV outside the other functionals' range for this value. Either side may be wrong, as where one determinant describes a species badly. Its own record has more doubts.", "ωB97M-V": -0.05, "PBE0-D3(BJ)": 0.08, "r²SCAN-D4": 0.19, "B2GP-PLYP-D3(BJ)": 2.08, "CCSD(T)": 0.41}, {"member": "e⁻ + RhH(CO)3 → RhH(CO)2⁻ + CO", "ωB97M-V": 0.32, "PBE0-D3(BJ)": 0.33, "r²SCAN-D4": 0.22, "B2GP-PLYP-D3(BJ)": 0.19, "CCSD(T)": 0.19}, {"member": "e⁻ + IrH(CO)3 → IrH(CO)2⁻ + CO", "ωB97M-V": 0.35, "PBE0-D3(BJ)": 0.41, "r²SCAN-D4": 0.32, "B2GP-PLYP-D3(BJ)": 0.28, "CCSD(T)": 0.19}], "agreement": {"margin": 0.05, "all methods": {"on_each_member's_sign": {"agree": 2, "disagree": 3, "too_close_to_tell": 2}, "on_each_pair's_order": {"agree": 8, "disagree": 9, "too_close_to_tell": 4}}, "PBE0-D3(BJ) against ωB97M-V": {"on_each_member's_sign": {"agree": 4, "disagree": 0, "too_close_to_tell": 3}, "on_each_pair's_order": {"agree": 16, "disagree": 0, "too_close_to_tell": 5}, "mean_difference": 0.0986, "mean_absolute_difference_as_percent_of_the_mean_size": 44.2, "mean_absolute_difference_in_changes_between_members_as_percent_of_their_mean_size": 20.3}, "r²SCAN-D4 against ωB97M-V": {"on_each_member's_sign": {"agree": 3, "disagree": 1, "too_close_to_tell": 3}, "on_each_pair's_order": {"agree": 15, "disagree": 2, "too_close_to_tell": 4}, "mean_difference": 0.139, "mean_absolute_difference_as_percent_of_the_mean_size": 78.8, "mean_absolute_difference_in_changes_between_members_as_percent_of_their_mean_size": 61.1}, "B2GP-PLYP-D3(BJ) against ωB97M-V": {"on_each_member's_sign": {"agree": 3, "disagree": 2, "too_close_to_tell": 2}, "on_each_pair's_order": {"agree": 9, "disagree": 8, "too_close_to_tell": 4}, "mean_difference": 0.456, "mean_absolute_difference_as_percent_of_the_mean_size": 291.7, "mean_absolute_difference_in_changes_between_members_as_percent_of_their_mean_size": 299.5}, "CCSD(T) against ωB97M-V": {"on_each_member's_sign": {"agree": 4, "disagree": 0, "too_close_to_tell": 3}, "on_each_pair's_order": {"agree": 12, "disagree": 5, "too_close_to_tell": 4}, "mean_difference": -0.01, "mean_absolute_difference_as_percent_of_the_mean_size": 104.5, "mean_absolute_difference_in_changes_between_members_as_percent_of_their_mean_size": 97.3}}}]}